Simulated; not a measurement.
{"subject": "Diffusion of one Si adatom on bare TiN(100)", "series": ["Adatoms on bare TiN(100), in which the adatom changes", "Si adatoms on bare faces of compounds and semiconductors, in which the substrate changes"], "substrate": "The cell has Ti₃₆N₃₆ and one adatom, in 8.96 × 8.96 Å at 90°, and is 21.9 Å high. The slab was cut from the bulk crystal, with 4 atomic layers. The lowest 2 are held at the bulk's places. Its lattice constants are r²SCAN+rVV10's. The clean slab was relaxed in each semilocal method, also from one random shake, which found nothing lower by over 0.02 eV.", "method": {"r²SCAN+rVV10": "Plane-wave PAW in the DFT code, with a cutoff of 510 eV (the middle of a smooth one), 4 × 4 k-points shifted off Γ, Gaussian smearing of 0.15 eV extrapolated to zero, and a dipole correction. Sites and saddles were run without spin, unless a test of each found a lower magnetic state. Each site and saddle is converged to 0.03 eV/Å on DFT's own forces, and each saddle's DFT curvature along its path is negative or nearly zero, unless a doubt says otherwise. Forces had an SCF tolerance of 1e-6 eV an atom, which is looser than the default. Each energy had the default, and the program's search for lower electronic states.", "rev-vdW-DF2": "Converged in the same way in the same cell, with a cutoff of 510 eV. Its points began at r²SCAN+rVV10's, and it had no search of its own for other sites or paths.", "RPBE": "Converged in the same way in the same cell, with a cutoff of 510 eV. Its points began at r²SCAN+rVV10's, and it had no search of its own for other sites or paths.", "search": "The learned potential PET-MAD-S v1.6.0, corrected to this case's 9 r²SCAN+rVV10 points, proposed the structures. From 6 unlike places it found 1 site and traced 1 path between sites. Exchange with the surface's atoms isn't covered. Every energy here is DFT's, but which sites a saddle joins, and the stability of each point in other directions, rest on that corrected potential.", "left_out": "The energies have no zero-point or thermal part, and no spin–orbit coupling. The cell is neutral, and the surface has no defects but those named."}, "known_errors": ["Against 87 measured barriers on flat faces, mostly of metals, r²SCAN+rVV10's median error is 26% (0.08 eV), more often too high than too low, which misses our mark of 20%. Between cases that share an adatom or a substrate and differ by over 0.1 eV, it has the right order in 169 of 186 pairs, with a mean error of 47% of the mean difference. The measurements have errors too, and those of different laboratories sometimes differ severalfold. Only 9 of them aren't on metals (Ge(001), Si(001), TiO2(110), graphene), and there the median error is 31% (0.09 eV), or 26% in PBEsol.", "Against 26 measured adsorption energies of metal atoms, nearly all on metals, r²SCAN+rVV10's median error is 26% (0.53 eV; always guessing the measured median gives 15%), and it binds too strongly in 21. That misses our mark of 10%.", "A harder search from other starts, begun on another potential, was made for 19 random cases of this sort (4 slower ones, on the less symmetric faces above all, had not ended, and may do worse). It changed 1 of 18 barriers by over 0.03 eV (+0.12 eV), and 3 more had a value in only one of the searches. Rearranged structures are only met by chance, and it met one over 0.1 eV below the usual search's lowest in 4 of those cases. In one its lowest site was 0.1 eV (3%) lower.", "Thicker or wider slabs of this sort weren't tried with an adatom."], "meanings": "An adsorption energy is from the clean slab and the free atom, and is negative where the atom binds. A barrier for hopping is the highest saddle on the lowest route that was found from the adatom's lowest site to a copy of it, less that site's energy. A structure counts as rearranged, and not as a site, if an atom of the slab has left its place, or if the adatom lies over 2 Å below where it would touch the slab from above (by covalent radii).", "doubts": ["Some of these results are doubtful; see the notes after them."], "energies_eV": {"barrier for hopping, in the easiest direction": {"r²SCAN+rVV10": 1.03, "rev-vdW-DF2": 0.869, "RPBE": 0.837}, "adsorption energy": {"r²SCAN+rVV10": -4.235, "rev-vdW-DF2": -4.047, "RPBE": -3.443}}, "agreement_between_methods": ["The barrier for hopping spans 0.193 eV among these 3 methods, or 21% of their mean size.", "The adsorption energy spans 0.792 eV among these 3 methods, or 20% of their mean size.", "They agree on the sign of each energy that more than one of them gives."], "rates_per_second": {"about": "At 25, 100, 250 and 400 °C, for crossing one copy of that saddle from the site that its barrier counts from, by transition-state theory with no tunnelling or recrossing. Every method takes r²SCAN+rVV10's prefactors, which treat the adatom alone, on a held slab, as a quantum harmonic oscillator. The prefactors haven't been checked against measurements, and an error of 0.1 eV in a barrier changes a rate 49-fold at 25 °C and 5.6-fold at 400 °C.", "hopping, in the easiest direction": {"prefactor": "3.5e12, 3.5e12, 3.5e12, 3.5e12 (from vibrations of 5.2, 5.2 and 12.6 THz at the site, and 9.5 and 10.4 THz across the saddle)", "r²SCAN+rVV10": "1.4e-5, 4.3e-2, 4.2e2, 6.8e4", "rev-vdW-DF2": "7.2e-3, 6.4e0, 1.5e4, 1.1e6", "RPBE": "2.5e-2, 1.7e1, 3.0e4, 1.9e6", "fastest_over_slowest": "1.8e3, 4.0e2, 72, 28"}}, "routes_in_r²SCAN+rVV10": {"barrier for hopping, in the easiest direction": "Routes of this height span the whole plane. On the corrected potential one of them has 1 move, of 3.0 Å, and advances by (-3.0, 0.0) Å."}, "sites_and_saddles_in_r²SCAN+rVV10": {"lowest site": {"nearest_neighbours_A": "1 N at 1.80, 4 Ti at 2.77", "height_over_the_clean_slab's_outermost_atom_A": 1.64, "most_displaced_atom_of_the_slab": "N, by 0.15 Å", "adatom's_Bader_charge_e": 0.08, "adatom's_Hirshfeld_moment_muB": 0.0, "change_in_the_work_function_eV": 0.89, "atoms_around_the_adatom_A": "Si 0.00 0.00 0.00; N 0.00 0.00 -1.80; Ti -1.54 1.53 -1.72; Ti 1.54 1.53 -1.72; Ti -1.54 -1.54 -1.72; Ti 1.53 -1.54 -1.72; N 0.00 3.01 -1.68; N -3.01 0.00 -1.68; N 3.01 0.00 -1.68; N 0.00 -3.01 -1.68; Ti 0.00 0.00 -3.77"}, "saddle of the hop": {"energy_over_the_lowest_site_eV": 1.03, "nearest_neighbours_A": "2 N at 2.05, 2 Ti at 2.42", "height_over_the_clean_slab's_outermost_atom_A": 1.59, "most_displaced_atom_of_the_slab": "Ti, by 0.19 Å", "adatom's_Bader_charge_e": 0.47, "adatom's_Hirshfeld_moment_muB": 0.0, "change_in_the_work_function_eV": 0.63, "adatom's_rough_share_of_the_motion_along_the_path": 0.93, "atoms_around_the_adatom_A": "Si 0.00 0.00 0.00; N -1.41 0.00 -1.49; N 1.41 0.00 -1.49; Ti 0.00 1.69 -1.74; Ti 0.00 -1.69 -1.74; N -1.51 3.02 -1.61; N -1.51 -3.02 -1.61; N 1.51 3.02 -1.61; N 1.51 -3.02 -1.61; Ti -3.01 -1.51 -1.73; Ti -3.01 1.51 -1.73; Ti 3.01 -1.51 -1.73; Ti 3.01 1.51 -1.73; Ti -1.46 0.00 -3.68; Ti 1.46 0.00 -3.68; N 0.00 -1.50 -3.76; N 0.00 1.50 -3.76"}}, "clean_surface": {"work_function_eV": {"r²SCAN+rVV10": 2.79, "rev-vdW-DF2": 3.18, "RPBE": 2.71}, "top_layer's_d_band_centre_from_the_Fermi_level_eV": {"r²SCAN+rVV10": {"Ti": 0.83}}}, "free_atom": {"moment_muB": {"r²SCAN+rVV10": 2.0, "rev-vdW-DF2": 2.0, "RPBE": 2.0}}, "notes_on_the_results": {"doubts": ["For the clean slab, the program warned in r²SCAN+rVV10 that it couldn't rule out a lower magnetic state."]}, "run_times": ["r²SCAN+rVV10 relaxation of a clean slab (72 atoms): 568 s on 16 vCPUs (AMD EPYC).", "search for sites and paths on the learned potential PET-MAD-S v1.6.0 (73 atoms): 132 s on 8 vCPUs (AMD EPYC).", "r²SCAN+rVV10 single points that steer the search in the DFT code (73 atoms): 352 s on 16 vCPUs (Intel Xeon).", "search for sites and paths on the learned potential PET-MAD-S v1.6.0, corrected to the DFT points so far, 2 runs (73 atoms): 129 to 166 s each on 8 vCPUs (AMD EPYC, Intel Xeon).", "r²SCAN+rVV10 points that settle a minimum, and its search for lower states, in the DFT code (73 atoms): 670 s on 16 vCPUs (AMD EPYC).", "r²SCAN+rVV10 points that settle a saddle, and its search for lower states, in the DFT code (73 atoms): 1,270 s on 16 vCPUs (Intel Xeon 6975P-C).", "r²SCAN+rVV10 single point of a clean slab, with the search for lower states, in the DFT code (72 atoms): 603 s on 16 vCPUs (AMD EPYC).", "r²SCAN+rVV10 states of a free atom in the DFT code (1 atoms): 153 s on 8 vCPUs (AMD EPYC).", "r²SCAN+rVV10 single points for the adatom's vibrations in the DFT code, 2 runs (73 atoms): 461 to 505 s each on 16 vCPUs (AMD EPYC 9755, Intel Xeon).", "rev-vdW-DF2 relaxation of a clean slab, 2 runs (72 atoms): 22 to 269 s each on 16 vCPUs (AMD EPYC).", "rev-vdW-DF2 single point of a clean slab, with the search for lower states, in the DFT code (72 atoms): 230 s on 16 vCPUs (AMD EPYC).", "rev-vdW-DF2 states of a free atom in the DFT code (1 atoms): 146 s on 8 vCPUs (AMD EPYC).", "rev-vdW-DF2 points that settle a minimum, and its search for lower states, in the DFT code (73 atoms): 438 s on 16 vCPUs (Intel Xeon 6975P-C).", "rev-vdW-DF2 points that settle a saddle, and its search for lower states, in the DFT code (73 atoms): 464 s on 16 vCPUs (Intel Xeon 6975P-C).", "RPBE relaxation of a clean slab, 2 runs (72 atoms): 26 to 219 s each on 16 vCPUs (AMD EPYC).", "RPBE single point of a clean slab, with the search for lower states, in the DFT code (72 atoms): 207 s on 16 vCPUs (AMD EPYC).", "RPBE states of a free atom in the DFT code (1 atoms): 94 s on 8 vCPUs (AMD EPYC 9755).", "RPBE points that settle a minimum, and its search for lower states, in the DFT code (73 atoms): 537 s on 16 vCPUs (Intel Xeon).", "RPBE points that settle a saddle, and its search for lower states, in the DFT code (73 atoms): 386 s on 16 vCPUs (Intel Xeon 6975P-C)."]}